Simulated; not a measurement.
{"formula": "CsZr2(AsO4)3", "space_group": "R-3c", "property": "refractive index and optical absorption", "method": {"name": "r²SCAN by independent particles, moved to HSE06's gap, without excitons, local fields, phonons or spin–orbit coupling", "program": "dft", "known_error": "In our tests on 54 crystals with direct gaps over 1.2 eV, it missed the refractive index measured below the gap by 3% on average, while Abbe numbers were about a quarter too high, and absorption near the edge was often only half the measured."}, "notes": ["The onsets share the error of HSE06's gap. In our tests on 19 crystals other than halides to which it gave over 6 eV, HSE06 missed the measured gap, mostly an edge of absorption, by 0.65 eV on average, and was usually too narrow.", "The remaining notes are on the crystal's structure and ground state.", "The gap in r²SCAN is typically 20 to 30% too narrow, by our tests."], "structure": {"cell": {"a": 8.919, "c": 25.865}, "sites": [["Cs", "6b", 0, 0, 0], ["Zr", "12c", 0, 0, 0.1513], ["As", "18e", 0.2765, 0, 0.25], ["O", "36f", 0.0314, 0.1998, 0.8966], ["O", "36f", 0.0738, 0.2135, 0.1997]], "relaxed_in": "r²SCAN", "starting_structure": "a calculated one from the Materials Cloud three-dimensional crystals database, as copied in the data set Massive Atomic Diversity"}, "values": {"refractive_index_at_long_wavelengths": 1.72, "electronic_permittivity": 2.96, "refractive_index_at_589_nm": 1.74, "refractive_index_at_589_nm_by_polarisation": {"across c": 1.73, "along c": 1.77}, "birefringence_at_long_wavelengths": 0.036, "birefringence_at_589_nm": 0.037, "abbe_number": 46, "onset_of_direct_absorption_at_1_per_μm_eV": 6.67, "onset_above_band_gap_eV": 0.06, "onset_of_direct_absorption_at_10_per_μm_eV": 6.75, "direct_absorption_at_589_nm_per_μm": 0, "efficiency_of_an_ideal_solar_cell_0.5_μm_thick_by_direct_absorption_percent": 0.0}, "ground_state": {"method": "r²SCAN", "program": "dft", "energy_above_hull_meV_per_atom": 0, "magnetic_order": "none"}, "notes_on_the_results": {"notes": ["Every transition is moved up by 1.20 eV, which makes the least direct gap 6.62 eV, as in HSE06. That is also its band gap.", "The transition across r²SCAN's least direct gap, at Γ, is forbidden or nearly so: its Kane energy 2|p|²/m is under 0.01 eV. The first transition at that point whose mean Kane energy is 1 eV or more lies 0.39 eV higher.", "The polarisations' onsets lie close together: their spread, from where one reaches 1 per μm to where all do, is 0.01 eV.", "Up to 14 eV, the mean ε₂, smoothed by 0.1 eV, has peaks of 4.6 at 7.8 eV and 3.3 at 11.0 eV."]}, "run_times": {"this_property": ["HSE06 single point with band energies (36 atoms, 16 k-points, bands at 4 k-points): 69 s on 16 vCPUs (AMD EPYC).", "r²SCAN single point with independent-particle optics (36 atoms, 50 k-points, 290 bands, k·p interpolation between the k-points): 2.1 min on 4 vCPUs (AMD EPYC).", "r²SCAN single point with independent-particle optics (36 atoms, 50 k-points, 1 k-point for the optics, 94 empty bands): 21 s on 16 vCPUs (AMD EPYC).", "Together these used 32 vCPU-minutes."]}}